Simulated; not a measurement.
{"step": "SiCH3* + H* → CH4* + Si*", "face": "CoSi(100)", "about": "Part of a network of reactions for the thermal atomic layer deposition of CoSi on itself. The slab was cut from the crystal at rev-vdW-DF2's lattice (a = 4.419 Å), and is 7.5 Å thick, with its lowest 50% of atoms held and Co and Si outermost. In rev-vdW-DF2 it had the lowest surface energy, by only 1 to 3%, of 29 endings of 6 low-index faces that aren't polar, each in its smallest cell, at chemical potentials midway between those of the film's equilibria with its two neighbouring solids. In rev-vdW-DF2's tests of this slab with Cl, CO and an adatom, a finer k-mesh than the energies' moved an energy of adsorption by up to 0.008 eV (0.5%), a wider cell (where the site was the same) by 0.005 eV (0.3%), and more held layers by 0.01 eV (0.7%), where the percentages are of those energies' mean size. The clean slab has no moment in rev-vdW-DF2, but r²SCAN+rVV10 has a magnetic state that is 20 meV an atom lower, which isn't used.", "method": "Plane-wave PAW DFT in our DFT code. rev-vdW-DF2 made the structures and vibrations, from starts that learned potentials proposed, and r²SCAN+rVV10, optB88-vdW and RPBE are single points on those structures. optB88-vdW is close kin to rev-vdW-DF2, so their agreement shows little, and RPBE has no dispersion, so it binds large fragments too weakly. A star marks what is adsorbed. Each fragment is alone in its cell on a clean face, where a film that grows is crowded and rough. Energies are electronic, with no zero-point energy unless they say so. The slab is Co48Si48, with its lowest 48 atoms held, in a cell of 1.17 nm² by 25 Å, with a dipole correction. Its k-mesh is 2×2 shifted for structures and 3×3 for energies, which are extrapolated from a Gaussian smearing of 0.2 eV. Each energy had a search for lower electronic states. rev-vdW-DF2's also tested for a magnet, and the other methods have spin only where it found one. Wavenumbers are with the slab held still, so by the reduced mass the stretch of a bond to one of its atoms is too low, by up to about half where that atom is much the lighter. Reactants and products are each at their lowest found, and apart, from runs that aren't among those timed here. Atoms count as bonded within 1.22 times the sum of their covalent radii plus 0.1 Å, and hollows of different stacking aren't told apart.", "search": "The learned potential PET-MAD began 18 scans and 40 guesses with the bonds half made, and refined the lowest, which it also tried at 24 other places. Another learned potential climbed from 32 copies of the lowest tops. DFT tried 2 of the lowest paths, and a lower one may exist. Moves between sites and conformers are taken to be faster than the step. One calculator jumped between all these structures, which is the likely cause of any warning on its trajectory's energy.", "known_errors": ["Against 15 barriers of small molecules on Ru, Rh, Ir and NiAl, derived from measurements (three are those of functionals that match molecular beams, one of them RPBE), the mean absolute error was 0.41 eV (46% of the mean size) in rev-vdW-DF2, 0.50 (55%) in r²SCAN+rVV10, 0.35 (39%) in optB88-vdW and 0.16 (18%) in RPBE. On average rev-vdW-DF2 put the 7 from the gas 0.56 eV (77%) too low, the 5 splittings on the surface 0.29 eV (31%) too low and the 3 recombinations 0.28 eV (22%) too high. In rev-vdW-DF2, 29 differences between them of over 0.2 eV (0.87 on average) were 58% off, and 86% had the right sign. So rev-vdW-DF2 missed our pass mark (0.2 eV and 25%, with differences under 50% off and 85% right in sign). RPBE met it. Trends between faces are barely tested. No measured case had a halogen, a precursor or a large ligand, or was on Mo or a silicide.", "A random 162 steps were searched again on PET-MAD alone, about three times as hard and from another seed. In rev-vdW-DF2 its top was over 0.1 eV lower (about 14% of a typical barrier) in 24, and that much higher in 11. Only 10 of the lower ones were converged saddles that lead to the products, and those were at most 0.5 eV lower.", "As a test of the program alone, VASP made r²SCAN+rVV10 single points on the same structures for 1099 steps of smaller fragments without spin. Its barriers differed from our DFT code's by a mean 0.004 eV (0.6% of their mean size), and by at most 0.03."], "outcome": "The top is a saddle that was converged on DFT's forces, with a negative curvature along its mode. DFT relaxations from its two sides gave the structures before and after it. Those could stop at 0.05 eV/Å, so either may be a shelf and no true minimum.", "top_above_the_reactants_eV": {"rev-vdW-DF2": 1.63, "r²SCAN+rVV10": 1.86, "optB88-vdW": 1.68, "RPBE": 1.68, "range": "0.23 eV, 13% of their mean size (0.23 eV without RPBE)"}, "reaction_energy_eV": {"rev-vdW-DF2": 0.03, "r²SCAN+rVV10": 0.14, "optB88-vdW": -0.02, "RPBE": -0.02, "range": "0.16 eV, of values near zero (0.16 eV without RPBE)", "signs": "too near zero to tell"}, "rates": {"about": "By transition-state theory, at kT/h over the highest in free energy of the top and the two sides, with no tunnelling, diffusion or count of equivalent paths. Where two fragments meet, a constant is per site, and is to be multiplied by both coverages. The adsorbate's atoms vibrate harmonically on a rigid slab, with imaginary modes and those under 50 cm⁻¹ raised to that, which understates the entropy of what is loosely bound.", "°C": [200, 300, 400], "forward": {"rev-vdW-DF2_zero_point_change_to_the_top_eV": -0.09, "rev-vdW-DF2_prefactor_over_the_top_at_300_°C_per_s": "1.5e+13", "log10_rate_constant_per_s": {"rev-vdW-DF2": [-3.3, -0.4, 1.7], "r²SCAN+rVV10": [-5.7, -2.3, 0.0], "optB88-vdW": [-3.8, -0.8, 1.4], "RPBE": [-3.8, -0.8, 1.4], "range": [2.4, 1.9, 1.7], "range_without_RPBE": [2.4, 1.9, 1.7]}}, "backward": {"rev-vdW-DF2_zero_point_change_to_the_top_eV": -0.16, "rev-vdW-DF2_prefactor_over_the_top_at_300_°C_per_s": "4.2e+11", "log10_rate_constant_per_s": {"rev-vdW-DF2": [-3.8, -1.1, 0.8], "r²SCAN+rVV10": [-5.0, -2.1, 0.0], "optB88-vdW": [-4.8, -1.9, 0.1], "RPBE": [-4.7, -1.9, 0.2], "range": [1.2, 1.0, 0.8], "range_without_RPBE": [1.2, 1.0, 0.8]}}}, "in_rev-vdW-DF2": {"apart": {"SiCH3*": "Si to 2 Co and 2 Si", "H*": "H to 1 Co and 1 Si", "CH4*": "no bond to the slab", "Si*": "Si to 3 Co and 2 Si"}, "along_the_path": {"before": {"eV_against_the_top_on_the_structures_mesh": -1.6, "parting_C1–Si5_Å": 1.88, "forming_C1–H6_Å": 3.24, "bonded": "Si to 2 Co and 3 Si; H to 1 Co"}, "top": {"eV_against_the_top_on_the_structures_mesh": 0.0, "parting_C1–Si5_Å": 2.23, "forming_C1–H6_Å": 1.47, "bonded": "Si to 2 Co and 3 Si; H to 1 Co"}, "after": {"eV_against_the_top_on_the_structures_mesh": -1.62, "parting_C1–Si5_Å": 4.13, "forming_C1–H6_Å": 1.12, "bonded": "Si to 3 Co and 2 Si"}}, "at_the_top": {"bonds_to_the_slab_Å": {"Si5–Co(s)": [2.31, 2.31], "Si5–Si(s)": [2.52, 2.7, 2.71], "H6–Co(s)": [1.81]}, "own_bonds_Å": {"C1–H2": 1.1, "C1–H3": 1.1, "C1–H4": 1.1, "C1–Si5": 2.23}, "bader_charge_e": 0.24, "bader_charges_e": {"C1": -0.38, "H2": 0.05, "H3": 0.04, "H4": 0.04, "Si5": 0.47, "H6": 0.01}, "work_function_eV": {"clean": 4.79, "with_it": 4.47}, "d_band_centre_of_the_bonded_atoms_when_clean_eV": -1.15, "largest_move_of_a_slab_atom_Å": 0.16, "wavenumbers_cm-1": "1237i 68 104 126 184 230 257 395 415 682 898 1038 1265 1379 1429 2907 2976 3049", "structure_Å": "C1 0.00 0.00 2.74; H2 -0.33 -0.98 3.11; H3 -0.36 0.73 3.49; H4 1.09 0.05 2.70; Si5 -0.94 1.34 1.22; H6 -0.21 -0.55 1.40; Co(s) -0.49 0.77 -0.97; Si(s) -1.55 3.10 -0.73; Si(s) -2.07 -0.78 -0.03; Si(s) 1.06 2.40 0.12; Co(s) -2.90 1.40 0.01; Co(s) 0.06 -1.65 -0.01"}}, "run_times": ["a search for a fragment's poses with the learned potential PET-MAD (101 atoms): 264 s on 16 vCPUs (AMD EPYC).", "a search for a step's saddles with the learned potential PET-MAD (102 atoms): 2,979 s on 16 vCPUs (AMD EPYC).", "rev-vdW-DF2 search for a saddle and its ends in our DFT code, with the learned potential PET-MAD choosing the steps (102 atoms): 921 s on 16 vCPUs (AMD EPYC).", "rev-vdW-DF2 relaxation of a slab in our DFT code (96 atoms): 26 s on 16 vCPUs (AMD EPYC).", "rev-vdW-DF2 single point on a slab in our DFT code, with a search for lower electronic states, 3 runs (96 to 102 atoms): 18 to 727 s each on 16 vCPUs (AMD EPYC).", "r²SCAN+rVV10 single point on a slab in our DFT code, with a search for lower electronic states, 2 runs (96 to 102 atoms): 173 to 245 s each on 16 vCPUs (AMD EPYC).", "optB88-vdW single point on a slab in our DFT code, with a search for lower electronic states, 2 runs (96 to 102 atoms): 42 to 77 s each on 16 vCPUs (AMD EPYC).", "RPBE single point on a slab in our DFT code, with a search for lower electronic states, 2 runs (96 to 102 atoms): 36 to 66 s each on 16 vCPUs (AMD EPYC).", "searches for saddles and their ends with a learned potential, and not DFT (102 atoms): 22 s on one shared H100.", "rev-vdW-DF2 force constants of an adsorbate by finite differences in our DFT code (102 atoms): 786 s on 16 vCPUs (AMD EPYC)."]}